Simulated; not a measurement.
{"property": "binding energies and charge levels of a defect pair", "host": "wurtzite GaN", "formula": "GaN", "space_group": "P6_3mc", "defect": "C on a site of Ga next to C on a site of Ga", "symbol": "C_Ga–C_Ga", "method": "The defects' values and the gaps are calculated by DFT, and not measured. The main ones are the hybrid HSE06's, with r²SCAN's beside them where those were obtained. The program is the DFT code, a plane-wave PAW code, at 420 eV, with one mean-value k-point in each supercell. In every functional the cell is held at r²SCAN's lattice, and the host's sites and the distances between them are r²SCAN's. At each charge r²SCAN relaxed many starts in the small cell (sites, bonds made or broken, spins and random moves), and the best of those in the main cell. HSE06 then relaxed the best few at the charges that might be stable, with further starts where a carrier might settle on one atom. Charged cells have Kumagai and Oba's correction (Phys. Rev. B 89, 195205), by our own code, with the static permittivity. Band edges are the perfect crystal's in the same functional, a hybrid's from a coarse mesh plus r²SCAN's change to a fine one, and they aren't shifted to the measured gap. As a check of the size, r²SCAN's lowest structures were relaxed again in the large cell. There is no spin–orbit coupling, dispersion term or vibrational energy. Each run's spin is collinear and fixed. Open shells with no net spin were tried only on dangling bonds in a covalent crystal, or where some moments had turned over by themselves. Holes on separate anions were mostly tried only with parallel spins, so their net spin is undecided.", "known_error": "Against 60 measured levels of pairs, most of them in Si and none a deep one in an oxide, this method's HSE06 missed by 0.09 eV on average and by at most 0.42, so close levels or spins may be in the wrong order, and 14 of the 60 came out metastable or at or beyond a band's edge. Against 18 measured binding energies HSE06 missed by 0.21 eV on average and by at most 0.74, nearly always binding too strongly. Other functionals' values weren't checked against measurements. Levels in wide-gap oxides and nitrides are probably less sure, since they move with the share of exact exchange. The large cell moved about 95% of r²SCAN's levels and bindings by 0.09 eV or less, though it tends to move a layered host's further. Searching 61 defects again, with three times the random moves, found a lower state in HSE06 for 5 of them, by 0.2 to 0.5 eV, and at 7 of 183 stable charges.", "definitions": "The two parts are nearest neighbours of their kinds of site, and an interstitial lies beside its partner or on an atom beside it. A binding energy is the separate parts' energy less the pair's, so it's positive where they attract. At a fixed charge the parts share it in the cheapest way that their counted states allow, which may leave a hole (h⁺) or an electron (e⁻) to the crystal. At a given Fermi level each has its own stable charge, and electrons come and go at that level. A neutral defect is the lowest of its neutral state and its charged ones with their carriers given to the crystal, at the band's edge or self-trapped. Each charge has the lowest sites, shape and spin that were found for it, so a level may join states on unlike sites. Levels are thermodynamic. Stable charges, structures and unlabelled values are HSE06's. A level at or just beyond an edge is of a localised state, and may lie inside the real gap, above all where HSE06's is too narrow. Another functional's values are for the same charges, from its own valence band, and may lie outside its own gap. They're left out where no such state was obtained in it, or its lowest isn't counted. A state isn't counted if a carrier has over 30% of its weight spread on the far half of the atoms, so shallow, hydrogen-like levels are missing, and such a donor or acceptor shows as charged across the gap. Nor is one in which the host breaks down at an extreme charge, by joining its anions with more holes than the parts bring or by further atoms leaving their sites, though most that have a milder charge's shape do count, as do most pairs with v_O at +2. Such states weren't searched in full. A state's energy is its cell's less the perfect cell's, with its electrons exchanged at the valence band's top and no reservoir for its atoms. Its nearest atoms are in Å from its middle. An atom's moment is the spin in its share of the cell, which can be a neighbour's dangling bond's. A small v is a vacancy.", "notes_with_values_in_HSE06_unless_they_name_another_method": [], "band_gap_eV": {"HSE06": 3.2, "r2SCAN": 2.35}, "binding_energies": {"at_fixed_charge": [{"reaction": "C_Ga(+1) + C_Ga(+2) → C_Ga–C_Ga(+3)", "binding_eV": {"HSE06": 0.95, "r2SCAN": 0.94, "r2SCAN_in_the_large_cell": 0.95}}, {"reaction": "C_Ga(+1) + C_Ga(+1) → C_Ga–C_Ga(+2)", "binding_eV": {"HSE06": 0.9, "r2SCAN": 0.93, "r2SCAN_in_the_large_cell": 0.95}}, {"reaction": "C_Ga(+1) + C_Ga(+1) + e⁻ → C_Ga–C_Ga(+1)", "binding_eV": {"HSE06": 1.6}}, {"reaction": "C_Ga(+1) + C_Ga(+1) + 2 e⁻ → C_Ga–C_Ga(0)", "binding_eV": {"HSE06": 2.17}}, {"reaction": "C_Ga(+1) + C_Ga(+1) + 3 e⁻ → C_Ga–C_Ga(-1)", "binding_eV": {"HSE06": 2.57}}, {"reaction": "C_Ga(+1) + C_Ga(+1) + 4 e⁻ → C_Ga–C_Ga(-2)", "binding_eV": {"HSE06": 2.66}}], "by_fermi_level_in_HSE06": [{"fermi_level": "the valence band's top", "reaction": "C_Ga(+2) + C_Ga(+2) + e⁻ → C_Ga–C_Ga(+3)", "binding_eV": {"HSE06": 0.8}}, {"fermi_level": "mid-gap", "reaction": "C_Ga(+1) + C_Ga(+1) → C_Ga–C_Ga(+2)", "binding_eV": {"HSE06": 0.9}}, {"fermi_level": "the conduction band's bottom", "reaction": "C_Ga(+1) + C_Ga(+1) + 4 e⁻ → C_Ga–C_Ga(-2)", "binding_eV": {"HSE06": 2.66}}], "between_neutral_defects_in_HSE06": {"binding_eV": {"HSE06": 2.17}, "with_their_carriers_in_the_crystal": ["C_Ga(+1)"]}, "further_apart_in_r2SCAN": {"charge": 2, "about": "Some pairings beyond nearest neighbours, on the nearest pair's kinds of site, each relaxed once at its spin, with no search. A negative energy means that it's bound more strongly.", "pairings": [{"sites_apart_Å": 4.5, "energy_above_the_nearest_pair_eV": {"r2SCAN": 1.14}}, {"sites_apart_Å": 4.5, "energy_above_the_nearest_pair_eV": {"r2SCAN": 1.17}}, {"sites_apart_Å": 4.5, "energy_above_the_nearest_pair_eV": {"r2SCAN": 1.19}}]}}, "stable_charges_in_HSE06": [3, 2, 1, 0, -1, -2], "charge_transition_levels": [{"transition": "(+3/+2)", "above_valence_band_eV": {"HSE06": 0.21, "r2SCAN": -0.27, "r2SCAN_in_the_large_cell": -0.27}, "below_conduction_band_in_HSE06_eV": 2.98}, {"transition": "(+2/+1)", "above_valence_band_eV": {"HSE06": 2.5, "r2SCAN": 1.86, "r2SCAN_in_the_large_cell": 1.88}, "below_conduction_band_in_HSE06_eV": 0.7}, {"transition": "(+1/0)", "above_valence_band_eV": {"HSE06": 2.62, "r2SCAN": 2.07, "r2SCAN_in_the_large_cell": 2.13}, "below_conduction_band_in_HSE06_eV": 0.58}, {"transition": "(0/-1)", "above_valence_band_eV": {"HSE06": 2.81, "r2SCAN": 2.19, "r2SCAN_in_the_large_cell": 2.18}, "below_conduction_band_in_HSE06_eV": 0.39}, {"transition": "(-1/-2)", "above_valence_band_eV": {"HSE06": 3.11, "r2SCAN": 2.47, "r2SCAN_in_the_large_cell": 2.48}, "below_conduction_band_in_HSE06_eV": 0.09}], "parts_alone": {"C_Ga": {"stable_charges_in_HSE06": [2, 1], "charge_transition_levels": [{"transition": "(+2/+1)", "above_valence_band_eV": {"HSE06": 0.16, "r2SCAN": -0.27, "r2SCAN_in_the_large_cell": -0.27}, "below_conduction_band_in_HSE06_eV": 3.04}]}}, "states": [{"method": "HSE06", "charge": 3, "stable_for_fermi_levels_eV": [0.0, 0.21], "net_spin_μB": 1, "structure": "One C lies 0.69 Å from a 4-fold site of Ga, with 3 N at 1.32 to 1.44 Å. One C lies 0.59 Å from a 4-fold site of Ga, with 3 N at 1.39 to 1.41 Å. Those two atoms are 4.05 Å apart. Its largest moments, in μB, are 0.85 on N.", "energy_eV": {"HSE06": 7069.545}, "of_which_Kumagai_Oba_correction_eV": 0.873, "nearest_atoms": ["C 1.33 0.77 -1.32", "C -1.33 -0.77 1.32", "N 1.14 0.66 -0.02", "N -1.04 -0.60 2.66", "N -2.18 0.15 0.67", "N -0.96 -1.97 0.67", "N 0.91 1.97 -1.99", "N 2.16 -0.19 -2.00", "Ga 4.01 0.51 -1.43", "Ga 2.44 3.24 -1.44", "N -1.03 -0.60 -2.22"], "next_state_found": {"method": "HSE06", "higher_by_eV": {"HSE06": 0.25}, "net_spin_μB": 1, "structure": "One C lies 0.60 Å from a 4-fold site of Ga, with 3 N at 1.40 to 1.41 Å. One C lies 0.50 Å from a 4-fold site of Ga, with 3 N at 1.32 to 1.45 Å. Those two atoms are 3.25 Å apart. Its largest moments, in μB, are 0.85 on N."}}, {"method": "HSE06", "charge": 2, "stable_for_fermi_levels_eV": [0.21, 2.5], "net_spin_μB": 0, "structure": "One C lies 0.67 Å from a 4-fold site of Ga, with 3 N at 1.32 to 1.45 Å. One C lies 0.59 Å from a 4-fold site of Ga, with 3 N at 1.40 to 1.41 Å. Those two atoms are 4.04 Å apart.", "energy_eV": {"HSE06": 7069.758}, "of_which_Kumagai_Oba_correction_eV": 0.259, "nearest_atoms": ["C 0.00 -1.53 -1.32", "C 0.00 1.53 1.32", "N 0.00 -1.35 -0.01", "N -1.22 1.81 0.68", "N 1.22 1.81 0.68", "N 0.00 1.17 2.68", "N 1.26 -1.80 -1.99", "N -1.25 -1.80 -1.99", "N 0.00 1.00 -2.16", "Ga -1.56 -3.73 -1.44", "Ga 1.57 -3.73 -1.44"], "next_state_found": {"method": "HSE06", "higher_by_eV": {"HSE06": 0.48}, "net_spin_μB": 0, "structure": "One C lies 0.55 Å from a 4-fold site of Ga, with 3 N at 1.34 to 1.46 Å. One C lies 0.63 Å from a 4-fold site of Ga, with 3 N at 1.36 to 1.43 Å. Those two atoms are 3.88 Å apart. Of the host's other atoms, these have drawn apart: Ga–N from 1.95 to 2.56 Å."}}, {"method": "HSE06", "charge": 1, "stable_for_fermi_levels_eV": [2.5, 2.62], "net_spin_μB": 1, "structure": "One C lies 0.69 Å from a 4-fold site of Ga, with 3 N at 1.31 to 1.45 Å. One C lies 0.42 Å from a 4-fold site of Ga, with 3 N at 1.48 to 1.49 Å. Those two atoms are 3.91 Å apart. Its largest moments, in μB, are 0.62 on C.", "energy_eV": {"HSE06": 7072.256}, "of_which_Kumagai_Oba_correction_eV": -0.022, "nearest_atoms": ["C 0.00 -1.45 -1.30", "C 0.00 1.45 1.30", "N 0.00 -1.30 0.00", "N 1.26 -1.72 -1.98", "N -1.26 -1.71 -1.98", "N -1.27 1.92 0.70", "N 1.26 1.92 0.69", "N 0.00 1.20 2.77", "N 0.00 1.10 -2.13", "Ga -1.56 -3.64 -1.42", "Ga 1.57 -3.65 -1.42"], "next_state_found": {"method": "HSE06", "higher_by_eV": {"HSE06": 0.58}, "net_spin_μB": 1, "structure": "One C lies 0.55 Å from a 4-fold site of Ga, with 3 N at 1.33 to 1.47 Å. One C lies 0.47 Å from a 4-fold site of Ga, with 3 N at 1.47 to 1.48 Å. Those two atoms are 3.76 Å apart. Its largest moments, in μB, are 0.62 on C."}}, {"method": "HSE06", "charge": 0, "stable_for_fermi_levels_eV": [2.62, 2.81], "net_spin_μB": 0, "structure": "One C lies 0.74 Å from a 4-fold site of Ga, with 2 N at 1.29 to 1.40 Å and 1 C at 1.45 Å. One C lies 0.73 Å from a 4-fold site of Ga, with 2 N at 1.33 to 1.37 Å and 1 C at 1.45 Å. A 4-fold site of Ga is empty, 3.21 Å from the C and 3.47 Å from the C. Those two atoms are 1.45 Å apart.", "energy_eV": {"HSE06": 7074.873}, "of_which_Kumagai_Oba_correction_eV": 0, "nearest_atoms": ["C 1.09 0.04 -0.48", "C 0.02 0.62 -1.27", "N 1.01 0.29 0.78", "N -0.97 -0.23 -1.57", "N 0.25 1.94 -1.56", "N 2.04 -0.64 -1.25", "N -1.08 -2.62 1.08", "N -2.83 0.35 1.05", "N -1.10 -0.65 3.87", "Ga 2.25 -0.75 1.82", "Ga 3.77 0.26 -0.76"]}, {"method": "HSE06", "charge": -1, "stable_for_fermi_levels_eV": [2.81, 3.11], "net_spin_μB": 1, "structure": "One C lies 0.72 Å from a 4-fold site of Ga, with 2 N at 1.29 to 1.43 Å and 1 C at 1.43 Å. One C lies 0.72 Å from a 4-fold site of Ga, with 1 C at 1.43 Å and 2 N at 1.43 to 1.45 Å. A 4-fold site of Ga is empty, 3.17 Å from the C and 3.38 Å from the C. Those two atoms are 1.43 Å apart. Its largest moments, in μB, are 0.64 on C.", "energy_eV": {"HSE06": 7077.679}, "of_which_Kumagai_Oba_correction_eV": 0.322, "nearest_atoms": ["C 1.08 0.05 -0.49", "C 0.00 0.61 -1.23", "N 1.08 0.28 0.78", "N 2.06 -0.64 -1.26", "N -1.01 -0.33 -1.61", "N 0.29 1.97 -1.62", "N -1.04 -2.61 1.02", "N -2.81 0.35 1.02", "N -1.07 -0.65 3.84", "Ga 2.31 -0.76 1.79"], "next_state_found": {"method": "HSE06", "higher_by_eV": {"HSE06": 0.9}, "net_spin_μB": 1, "structure": "One C lies 0.69 Å from a 4-fold site of Ga, with 1 C at 1.35 Å and 2 N at 1.40 to 1.44 Å. One C lies 0.97 Å from a 4-fold site of N, with 1 N at 1.19 Å and 1 C at 1.35 Å. A 4-fold site of Ga is empty, 3.24 Å from the C and 2.37 Å from the C. Those two atoms are 1.35 Å apart. Its largest moments, in μB, are 0.23 on C, 0.21 on N and 0.20 on C."}}, {"method": "HSE06", "charge": -2, "stable_for_fermi_levels_eV": [3.11, 3.2], "net_spin_μB": 0, "structure": "One C lies 0.73 Å from a 4-fold site of Ga, with 1 C at 1.30 Å and 2 N at 1.45 to 1.49 Å. One C lies 0.94 Å from a 4-fold site of N, with 1 N at 1.22 Å and 1 C at 1.30 Å. A 4-fold site of Ga is empty, 3.15 Å from the C and 2.27 Å from the C. Those two atoms are 1.30 Å apart.", "energy_eV": {"HSE06": 7080.784}, "of_which_Kumagai_Oba_correction_eV": 0.958, "nearest_atoms": ["C 0.18 0.47 -1.32", "C 0.58 0.27 -0.11", "N 1.03 0.28 1.03", "N -0.76 -0.49 -1.88", "N 0.65 1.78 -1.85", "N -0.73 -2.68 0.72", "N -2.50 0.27 0.72", "N -0.74 -0.72 3.58", "Ga 0.79 2.15 1.59", "Ga -2.45 0.24 -1.13", "Ga -0.83 2.93 -1.16"], "next_state_found": {"method": "HSE06", "higher_by_eV": {"HSE06": 1.06}, "net_spin_μB": 2, "structure": "One C lies 0.70 Å from a 4-fold site of Ga, with 1 C at 1.37 Å and 2 N at 1.43 to 1.44 Å. One C lies 0.93 Å from a 4-fold site of N, with 1 N at 1.25 Å and 1 C at 1.37 Å. A 4-fold site of Ga is empty, 3.01 Å from the C and 2.15 Å from the C. Those two atoms are 1.37 Å apart. Its largest moments, in μB, are 0.66 on C, 0.41 on C, 0.31 on N and 0.11 on N."}}, {"method": "HSE06", "charge": -3, "stable_for_fermi_levels_eV": null, "net_spin_μB": 1, "structure": "One C lies 0.99 Å from a 4-fold site of Ga, with 1 C at 1.24 Å and 1 N at 1.33 Å. One C lies 0.91 Å from a 4-fold site of N, with 1 C at 1.24 Å and 1 N at 1.25 Å. A 4-fold site of Ga is empty, 2.68 Å from the C and 1.98 Å from the C. Those two atoms are 1.24 Å apart. Its largest moments, in μB, are 0.41 on C and 0.21 on N.", "energy_eV": {"HSE06": 7084.651}, "of_which_Kumagai_Oba_correction_eV": 1.939}], "search": {"charges_tried": [-4, -3, -2, -1, 0, 1, 2, 3, 4], "r2SCAN_relaxations_in_the_small_cell": 608, "r2SCAN_relaxations_in_the_main_cell": 61, "HSE06_relaxations": 17}, "host_crystal": {"lattice": "relaxed in r²SCAN", "primitive_cell_Å": ["3.1830 0.0000 0.0000", "-1.5915 2.7566 0.0000", "0.0000 0.0000 5.1833"], "atoms_Å": ["Ga 0.0000 1.8377 0.0001", "Ga 1.5915 0.9189 2.5917", "N 0.0000 1.8377 1.9530", "N 1.5915 0.9189 4.5447"], "static_permittivity_in_r2SCAN_xx_yy_zz": [9.6, 9.6, 10.6], "supercells": {"small": {"atoms": 72, "nearest_image_Å": 9.9}, "main": {"atoms": 156, "nearest_image_Å": 12.6, "matrix": [[3, -1, 1], [-2, -3, 2], [1, -2, -2]], "k_point": [0.23, 0.27, 0.25]}, "large": {"atoms": 312, "nearest_image_Å": 16.4}}}, "run_times": ["search of many r²SCAN relaxations, four at a time, in the small cell, 11 runs (72 atoms): 864 to 1,746 s each on 16 vCPUs (AMD EPYC, Intel Xeon).", "r²SCAN relaxation, in the main cell, 66 runs: 49 to 329 s each on 8 vCPUs (AMD EPYC).", "HSE06 band edges, in the primitive cell (4 atoms): 11 s on 32 vCPUs (AMD EPYC).", "r²SCAN band edges, in the primitive cell, 2 runs (4 atoms): 6 to 9 s each on 32 vCPUs (AMD EPYC).", "HSE06 relaxation, in the main cell, 18 runs: 6 to 15 s each on one H100.", "r²SCAN relaxation, in the large cell: 58 s on 32 vCPUs (AMD EPYC).", "r²SCAN relaxation, in the large cell, 6 runs: 6 to 11 s each on one H100."]}